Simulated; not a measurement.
{"material": "amorphous Al₂Zr₂O₇ on monolayer WSe₂", "family": "amorphous insulators on monolayer channels", "design": {"channel": "WSe2", "host": "Al", "guest": "Zr", "share": 0.5, "nitrogen": 0}, "what": "one periodic stack of amorphous Al₂Zr₂O₇ and monolayer WSe₂, with two interfaces", "formula": "Al24W12Zr24H8O88Se24", "method": "A stack is periodic, with one perfect trigonal prismatic sheet of 12 formula units between the two faces of a film of the insulator. The film was melted and quenched alone by the learned potential PET-MAD, with every mass set to 25 u, and four hydrogens on each face, which extra anions balance (two H₂O in an oxide). Restraints kept it within 21 Å, the anions apart, and each hydrogen on an anion near its face. That potential, with D3's dispersion, laid the sheet on the film and set the stack's height. Then r²SCAN+rVV10 relaxed its atoms for up to about eight steps at Γ, and r²SCAN at one other k-point lined up the sheet and the film's middle by the potentials at their atoms. The insulator's edges are medians over 6 cells of the glass alone, which PET-MAD quenched and r²SCAN relaxed. They are from PBE0 with 1/ε∞ of exact exchange, in one snapshot of PET-MAD's zero-point and 300 K vibrations. The sheet is cut from the 2H crystal, as r²SCAN+rVV10 relaxes that. Its edges are the free sheet's in HSE06, each moved as spin–orbit coupling moves r²SCAN's. The code is our DFT code, but for the crystal, the spin–orbit shifts and the glass's ε∞, which are VASP's.", "check_against_measurements": {"summary": "This method failed its check, against 20 barriers for holes by photoemission on MoS₂ and WS₂ of one or more layers. A change of insulator was 1.31 eV off (root mean square), where 0.5 was allowed and predicting no change gives 1.28. The values were 1.0 eV off, and the worst, one each of TiO₂ and ZnO, 2.5 eV. Three changes of channel on silica were 0.95 eV off, against 0.57. Six conduction edges by internal photoemission were from 0.4 eV too low to 1.4 eV too high. These figures are from before hydrogen was tethered to the anions in the melt. The channel's gap, which the barrier for electrons subtracts, is unchecked, as are the density, the permittivity and the bonds.", "properties": {}}, "caveats": ["The barriers rest on the dipoles of the film's faces, which the potential and the assumed amount of hydrogen set, and the standard errors leave that out. The potential feels no long-range field, and nothing keeps a film unpolarised. So a stack's barriers are for the film's middle, between faces whose own can differ by 2 eV. An insulator that is grown on a sheet may meet it quite differently, and its screening of the sheet's gap isn't included.", "A stack has a gap if r²SCAN gives it over 0.3 eV at its one k-point. The others are averaged in, and the mean is unsound if they are the majority.", "By our own rule, a cell is partly crystallised if its cations' strongest Bragg peak is over half a perfect crystal's. Glassy ones have 0.15 to 0.4 of it, and some lie between.", "The hybrid's gaps of these glasses can miss those of real films by about 2 eV either way. Silica's is 9.9 eV against a measured 8.9 (Afanas'ev and Stesmans, 2000).", "The quick quench leaves defects in some films, such as molecules of water, or silicon with under four anions."], "this_stack": {"electron_barrier_ev": 1.058, "hole_barrier_ev": 3.514, "r2scan_gap_at_one_k_point_ev": 2.303}, "mean_of_all_stacks": {"electron_barrier_ev": 1.216, "hole_barrier_ev": 3.355, "percent_with_a_gap": 100.0}, "partly_crystallised": false, "strongest_bragg_peak_of_the_cations": 0.265, "closest_pair_across_without_hydrogen": {"atoms": "Se–O", "angstrom": 3.04}, "hydrogens_on_no_anion": 0, "oxygens_with_two_or_more_hydrogens": 1, "quench_ps": 13.8, "structure_from_learned_potential": {"lattice_angstrom": [[11.424, 0.0, 0.0], [-5.712, 9.894, 0.0], [0.0, 0.0, 26.147]], "sites_fractional": [["W", 0.164, 0.6599, 0.0621], ["Se", 0.8317, 0.3276, 0.9985], ["Se", 0.8312, 0.3265, 0.1261], ["W", 0.332, 0.9943, 0.0618], ["Se", 0.9974, 0.66, 0.9989], ["Se", 0.9981, 0.6604, 0.1261], ["W", 0.1653, 0.161, 0.0622], ["Se", 0.831, 0.8273, 0.9999], ["Se", 0.8312, 0.8272, 0.1256], ["W", 0.3305, 0.4923, 0.062], ["Se", 0.9984, 0.1611, 0.9986], ["Se", 0.9983, 0.1606, 0.126], ["W", 0.4979, 0.8269, 0.0618], ["Se", 0.1646, 0.4937, 0.9984], ["Se", 0.1652, 0.4942, 0.1261], ["W", 0.4978, 0.3266, 0.0623], ["Se", 0.1647, 0.9938, 0.9987], ["Se", 0.1658, 0.9945, 0.1256], ["W", 0.6644, 0.6589, 0.0621], ["Se", 0.332, 0.327, 0.9983], ["Se", 0.3312, 0.3268, 0.1261], ["W", 0.8318, 0.9949, 0.0623], ["Se", 0.4979, 0.6594, 0.9985], ["Se", 0.4979, 0.659, 0.1249], ["W", 0.6649, 0.1609, 0.0619], ["Se", 0.3313, 0.8267, 0.9982], ["Se", 0.331, 0.8277, 0.1249], ["W", 0.8313, 0.4933, 0.0625], ["Se", 0.4986, 0.1607, 0.9983], ["Se", 0.4982, 0.16, 0.1257], ["W", 0.9986, 0.827, 0.0627], ["Se", 0.6648, 0.493, 0.9988], ["Se", 0.6646, 0.4934, 0.1261], ["W", 0.9983, 0.3275, 0.0624], ["Se", 0.6649, 0.9936, 0.9982], ["Se", 0.6648, 0.9942, 0.1251], ["Zr", 0.8424, 0.2913, 0.7692], ["O", 0.7582, 0.3939, 0.516], ["O", 0.4362, 0.6755, 0.7251], ["O", 0.377, 0.4977, 0.2567], ["O", 0.6279, 0.8776, 0.5356], ["O", 0.0483, 0.0933, 0.4197], ["O", 0.9223, 0.2955, 0.6337], ["Zr", 0.3871, 0.5734, 0.6555], ["O", 0.4102, 0.4867, 0.5859], ["O", 0.3504, 0.9009, 0.6999], ["Zr", 0.7692, 0.6774, 0.8499], ["O", 0.8472, 0.7658, 0.7017], ["O", 0.4474, 0.6443, 0.4183], ["Zr", 0.0012, 0.8569, 0.7599], ["O", 0.765, 0.3611, 0.3457], ["O", 0.7629, 0.6382, 0.3421], ["O", 0.642, 0.2145, 0.6085], ["O", 0.0104, 0.5667, 0.3821], ["O", 0.4013, 0.9091, 0.5866], ["O", 0.2997, 0.2518, 0.4649], ["O", 0.9369, 0.8242, 0.6064], ["Zr", 0.5132, 0.6901, 0.262], ["O", 0.9965, 0.7207, 0.3115], ["O", 0.5312, 0.5582, 0.4871], ["Zr", 0.0573, 0.5211, 0.6271], ["Zr", 0.4068, 0.4404, 0.4261], ["Al", 0.06, 0.2522, 0.4161], ["O", 0.4758, 0.7994, 0.2159], ["Zr", 0.9765, 0.2479, 0.5562], ["Al", 0.5778, 0.0435, 0.8432], ["Al", 0.3341, 0.3063, 0.581], ["O", 0.8919, 0.3579, 0.4463], ["Al", 0.6254, 0.3217, 0.5641], ["Zr", 0.0821, 0.2786, 0.7084], ["O", 0.9136, 0.163, 0.7597], ["O", 0.7934, 0.8369, 0.4424], ["Zr", 0.2493, 0.4068, 0.3143], ["Al", 0.7499, 0.1874, 0.6474], ["O", 0.6343, 0.1958, 0.875], ["O", 0.2219, 0.3808, 0.3951], ["O", 0.7166, 0.4978, 0.8764], ["Al", 0.1963, 0.841, 0.4286], ["O", 0.2709, 0.836, 0.2765], ["O", 0.8133, 0.564, 0.4272], ["O", 0.1791, 0.5296, 0.3063], ["Al", 0.6056, 0.049, 0.391], ["Zr", 0.8734, 0.8133, 0.2874], ["O", 0.6703, 0.3208, 0.7837], ["O", 0.7075, 0.7035, 0.5544], ["O", 0.4942, 0.8669, 0.8419], ["O", 0.7929, 0.1666, 0.5259], ["Zr", 0.7461, 0.8704, 0.5965], ["O", 0.0181, 0.9051, 0.2352], ["O", 0.1656, 0.217, 0.5578], ["O", 0.5572, 0.8972, 0.4253], ["Al", 0.9953, 0.7538, 0.6608], ["Al", 0.2766, 0.9996, 0.7195], ["Al", 0.1334, 0.149, 0.4905], ["O", 0.6021, 0.7336, 0.6445], ["O", 0.7385, 0.0939, 0.3483], ["O", 0.8979, 0.4232, 0.8281], ["Al", 0.372, 0.3072, 0.7021], ["O", 0.4858, 0.4827, 0.6941], ["O", 0.0116, 0.1036, 0.6774], ["O", 0.5331, 0.3553, 0.4195], ["Zr", 0.5827, 0.0253, 0.5648], ["O", 0.5587, 0.1592, 0.5205], ["O", 0.703, 0.2028, 0.7091], ["O", 0.2734, 0.7757, 0.3861], ["O", 0.133, 0.7349, 0.4825], ["O", 0.0417, 0.7015, 0.7197], ["Zr", 0.6358, 0.4404, 0.3534], ["O", 0.4644, 0.308, 0.5422], ["O", 0.2719, 0.6603, 0.6389], ["Al", 0.4278, 0.7688, 0.3876], ["O", 0.0534, 0.2549, 0.4836], ["O", 0.0038, 0.4312, 0.7332], ["O", 0.5535, 0.0387, 0.2456], ["O", 0.955, 0.7047, 0.8121], ["O", 0.9204, 0.6633, 0.5331], ["Al", 0.9008, 0.139, 0.3161], ["Al", 0.7395, 0.2496, 0.4822], ["O", 0.131, 0.7597, 0.615], ["Zr", 0.0482, 0.6056, 0.7812], ["O", 0.2405, 0.2948, 0.7403], ["O", 0.8507, 0.2118, 0.2664], ["O", 0.4519, 0.4526, 0.3483], ["O", 0.2167, 0.0136, 0.5766], ["Zr", 0.6176, 0.7676, 0.4706], ["O", 0.4685, 0.7863, 0.321], ["Zr", 0.1535, 0.6866, 0.3198], ["O", 0.9024, 0.5787, 0.6337], ["Al", 0.3, 0.8252, 0.6383], ["O", 0.6614, 0.4832, 0.5889], ["O", 0.0354, 0.825, 0.4057], ["O", 0.2933, 0.2344, 0.6422], ["O", 0.9777, 0.2798, 0.3644], ["O", 0.0551, 0.9649, 0.4974], ["O", 0.6949, 0.0195, 0.625], ["O", 0.1813, 0.4222, 0.6541], ["O", 0.6623, 0.6255, 0.7876], ["O", 0.1932, 0.9655, 0.7775], ["O", 0.3111, 0.0035, 0.4488], ["O", 0.9246, 0.0499, 0.5807], ["Al", 0.9085, 0.3858, 0.3798], ["O", 0.0978, 0.2163, 0.2931], ["Al", 0.4409, 0.9228, 0.2905], ["Al", 0.8074, 0.9955, 0.7843], ["O", 0.4144, 0.1781, 0.7187], ["O", 0.6605, 0.8797, 0.7523], ["Zr", 0.1073, 0.84, 0.5435], ["O", 0.5845, 0.3245, 0.2853], ["O", 0.0438, 0.4611, 0.5572], ["O", 0.515, 0.0423, 0.7802], ["O", 0.8921, 0.9126, 0.8029], ["O", 0.621, 0.175, 0.432], ["Zr", 0.9287, 0.5459, 0.4775], ["O", 0.4953, 0.0392, 0.342], ["Al", 0.5611, 0.1875, 0.744], ["Zr", 0.4326, 0.8243, 0.7688], ["O", 0.1234, 0.9401, 0.6814], ["O", 0.6972, 0.7289, 0.2509], ["Zr", 0.0929, 0.0543, 0.6197], ["Al", 0.9173, 0.6625, 0.3746], ["Al", 0.9699, 0.9223, 0.4367], ["O", 0.9625, 0.8197, 0.8979], ["O", 0.678, 0.7582, 0.889], ["Zr", 0.6441, 0.7004, 0.7231], ["Zr", 0.4447, 0.1868, 0.4671], ["O", 0.7536, 0.0746, 0.8335], ["Al", 0.7166, 0.3603, 0.85], ["Al", 0.5619, 0.5324, 0.5517], ["O", 0.8849, 0.9743, 0.3159], ["Zr", 0.6805, 0.1872, 0.2911], ["O", 0.2395, 0.697, 0.7917], ["Al", 0.8191, 0.6346, 0.5867], ["H", 0.5088, 0.308, 0.2641], ["H", 0.5221, 0.8989, 0.2123], ["H", 0.1023, 0.1464, 0.2738], ["H", 0.0931, 0.889, 0.234], ["H", 0.9689, 0.89, 0.9202], ["H", 0.6117, 0.7824, 0.8781], ["H", 0.0439, 0.856, 0.8776], ["H", 0.8089, 0.116, 0.8632]]}, "structure_after_r2scan": {"lattice_angstrom": [[11.424, 0.0, 0.0], [-5.712, 9.894, 0.0], [0.0, 0.0, 26.147]], "sites_fractional": [["W", 0.1651, 0.6667, 0.0709], ["Se", 0.8318, 0.3341, 0.0069], ["Se", 0.8305, 0.3331, 0.135], ["W", 0.333, 0.0007, 0.0698], ["Se", 0.9982, 0.6662, 0.0071], ["Se", 0.9985, 0.667, 0.135], ["W", 0.1648, 0.1672, 0.0706], ["Se", 0.8313, 0.8337, 0.0076], ["Se", 0.8321, 0.8335, 0.1347], ["W", 0.3308, 0.4994, 0.0708], ["Se", 0.9978, 0.1672, 0.007], ["Se", 0.9987, 0.1666, 0.1351], ["W", 0.4981, 0.8332, 0.0704], ["Se", 0.1642, 0.4997, 0.0071], ["Se", 0.1649, 0.5001, 0.1351], ["W", 0.4982, 0.3336, 0.07], ["Se", 0.1646, 0.0003, 0.0066], ["Se", 0.1673, 0.0008, 0.1337], ["W", 0.665, 0.6662, 0.0708], ["Se", 0.3311, 0.3337, 0.0065], ["Se", 0.3318, 0.3329, 0.1345], ["W", 0.8321, 0.0006, 0.071], ["Se", 0.498, 0.6659, 0.0068], ["Se", 0.498, 0.6657, 0.1341], ["W", 0.6644, 0.1675, 0.0705], ["Se", 0.3314, 0.8324, 0.0064], ["Se", 0.3319, 0.8345, 0.1342], ["W", 0.8313, 0.5001, 0.071], ["Se", 0.4992, 0.1676, 0.0058], ["Se", 0.4977, 0.1676, 0.1339], ["W", 0.9987, 0.8334, 0.0709], ["Se", 0.6657, 0.5008, 0.0066], ["Se", 0.664, 0.4993, 0.1347], ["W", 0.9978, 0.3333, 0.0712], ["Se", 0.6652, 0.0004, 0.0067], ["Se", 0.6652, 0.0012, 0.1341], ["Zr", 0.8436, 0.3057, 0.7591], ["O", 0.7532, 0.3867, 0.5091], ["O", 0.4413, 0.6763, 0.7229], ["O", 0.3537, 0.472, 0.2624], ["O", 0.6281, 0.8738, 0.5343], ["O", 0.047, 0.0901, 0.4169], ["O", 0.9217, 0.2869, 0.6321], ["Zr", 0.3889, 0.5714, 0.6537], ["O", 0.4121, 0.4846, 0.5828], ["O", 0.3513, 0.901, 0.696], ["Zr", 0.7746, 0.6788, 0.8496], ["O", 0.8501, 0.77, 0.6984], ["O", 0.4216, 0.6346, 0.4308], ["Zr", 0.0039, 0.8632, 0.7569], ["O", 0.7838, 0.3756, 0.3388], ["O", 0.7841, 0.6512, 0.3401], ["O", 0.6436, 0.2101, 0.6031], ["O", 0.0205, 0.572, 0.3834], ["O", 0.401, 0.9021, 0.5835], ["O", 0.3001, 0.2551, 0.4613], ["O", 0.9373, 0.8219, 0.6026], ["Zr", 0.5072, 0.6523, 0.2789], ["O", 0.0161, 0.7343, 0.3103], ["O", 0.5423, 0.5512, 0.4829], ["Zr", 0.0554, 0.5184, 0.6283], ["Zr", 0.4127, 0.4479, 0.4201], ["Al", 0.0691, 0.2522, 0.4109], ["O", 0.5085, 0.8241, 0.2409], ["Zr", 0.9764, 0.2479, 0.5517], ["Al", 0.5844, 0.043, 0.8404], ["Al", 0.3324, 0.3041, 0.5781], ["O", 0.8898, 0.353, 0.4404], ["Al", 0.6239, 0.315, 0.5588], ["Zr", 0.0787, 0.2728, 0.7051], ["O", 0.9084, 0.1714, 0.758], ["O", 0.7899, 0.8316, 0.4416], ["Zr", 0.1923, 0.3839, 0.3057], ["Al", 0.7479, 0.1822, 0.6433], ["O", 0.6423, 0.1982, 0.8695], ["O", 0.2307, 0.3703, 0.3829], ["O", 0.7237, 0.4989, 0.8736], ["Al", 0.1934, 0.8401, 0.4287], ["O", 0.2781, 0.8363, 0.2681], ["O", 0.8098, 0.5558, 0.4213], ["O", 0.1339, 0.5149, 0.2955], ["Al", 0.6072, 0.0372, 0.3876], ["Zr", 0.8686, 0.8101, 0.2861], ["O", 0.6705, 0.3255, 0.7788], ["O", 0.7044, 0.6984, 0.5535], ["O", 0.4917, 0.8658, 0.8382], ["O", 0.7936, 0.164, 0.5204], ["Zr", 0.7458, 0.868, 0.595], ["O", 0.0294, 0.9477, 0.2445], ["O", 0.1642, 0.2152, 0.5544], ["O", 0.5575, 0.8883, 0.4237], ["Al", 0.993, 0.7533, 0.6585], ["Al", 0.2766, 0.998, 0.7152], ["Al", 0.1348, 0.1494, 0.4867], ["O", 0.6033, 0.7312, 0.6428], ["O", 0.7571, 0.1128, 0.3546], ["O", 0.9009, 0.428, 0.8205], ["Al", 0.3675, 0.3032, 0.6997], ["O", 0.4806, 0.4778, 0.692], ["O", 0.0081, 0.0945, 0.6772], ["O", 0.5266, 0.349, 0.4139], ["Zr", 0.5807, 0.0209, 0.5606], ["O", 0.5561, 0.1533, 0.5159], ["O", 0.6977, 0.2046, 0.7035], ["O", 0.2731, 0.7825, 0.386], ["O", 0.1315, 0.7315, 0.482], ["O", 0.0425, 0.7054, 0.717], ["Zr", 0.6537, 0.4533, 0.3555], ["O", 0.461, 0.3012, 0.5397], ["O", 0.2681, 0.6555, 0.6395], ["Al", 0.4137, 0.7562, 0.3924], ["O", 0.0601, 0.2611, 0.4787], ["O", 0.0057, 0.4437, 0.723], ["O", 0.5483, 0.0825, 0.2379], ["O", 0.9606, 0.7127, 0.8101], ["O", 0.9145, 0.6559, 0.5292], ["Al", 0.8913, 0.1245, 0.314], ["Al", 0.7362, 0.2425, 0.4751], ["O", 0.1288, 0.7539, 0.6121], ["Zr", 0.0509, 0.6129, 0.7786], ["O", 0.2351, 0.2879, 0.738], ["O", 0.8377, 0.1919, 0.2642], ["O", 0.507, 0.5144, 0.35], ["O", 0.2139, 0.0086, 0.5751], ["Zr", 0.6148, 0.76, 0.4711], ["O", 0.4319, 0.7262, 0.329], ["Zr", 0.1685, 0.6975, 0.3156], ["O", 0.9001, 0.5775, 0.6323], ["Al", 0.2981, 0.8212, 0.6352], ["O", 0.6621, 0.4756, 0.5845], ["O", 0.0339, 0.8237, 0.4067], ["O", 0.2891, 0.2316, 0.6394], ["O", 0.9959, 0.29, 0.3578], ["O", 0.0513, 0.9649, 0.4961], ["O", 0.6911, 0.0144, 0.622], ["O", 0.1834, 0.4169, 0.6517], ["O", 0.6732, 0.6323, 0.7851], ["O", 0.1963, 0.9663, 0.7736], ["O", 0.304, 0.0026, 0.4494], ["O", 0.9236, 0.0496, 0.579], ["Al", 0.9197, 0.3909, 0.3743], ["O", 0.072, 0.1816, 0.2879], ["Al", 0.4512, 0.9312, 0.2705], ["Al", 0.8105, 0.0013, 0.7832], ["O", 0.4125, 0.176, 0.7155], ["O", 0.6661, 0.8847, 0.7497], ["Zr", 0.1011, 0.8358, 0.5414], ["O", 0.5778, 0.3226, 0.2922], ["O", 0.0393, 0.4554, 0.5576], ["O", 0.5224, 0.0447, 0.777], ["O", 0.9011, 0.9237, 0.7999], ["O", 0.6112, 0.1654, 0.426], ["Zr", 0.9273, 0.5415, 0.4726], ["O", 0.5108, 0.0111, 0.3317], ["Al", 0.5594, 0.1875, 0.7413], ["Zr", 0.4349, 0.8265, 0.7658], ["O", 0.1236, 0.9394, 0.6777], ["O", 0.6889, 0.7072, 0.2528], ["Zr", 0.0911, 0.0528, 0.6167], ["Al", 0.9312, 0.6674, 0.3717], ["Al", 0.9654, 0.9197, 0.4353], ["O", 0.9613, 0.821, 0.8992], ["O", 0.6769, 0.751, 0.888], ["Zr", 0.6471, 0.7054, 0.722], ["Zr", 0.4415, 0.1865, 0.4637], ["O", 0.7527, 0.0569, 0.8371], ["Al", 0.7205, 0.362, 0.8454], ["Al", 0.5622, 0.5255, 0.5482], ["O", 0.8563, 0.9532, 0.3188], ["Zr", 0.6785, 0.1899, 0.2912], ["O", 0.2422, 0.6995, 0.7872], ["Al", 0.8172, 0.6291, 0.584], ["H", 0.4982, 0.2984, 0.2723], ["H", 0.5545, 0.8696, 0.2096], ["H", 0.0759, 0.1062, 0.2693], ["H", 0.1089, 0.9415, 0.2381], ["H", 0.962, 0.8862, 0.923], ["H", 0.6137, 0.7816, 0.8803], ["H", 0.0491, 0.8597, 0.8833], ["H", 0.8161, 0.1193, 0.8616]]}, "definitions": "The barrier for holes is the channel's valence edge less the insulator's, and that for electrons is the insulator's conduction edge less the channel's. By our own rule, the glass's valence edge passes over one filled level for every 20 anions, which in oxides usually puts it 0.2 to 0.7 eV under the highest, and with nitrogen can put it further. Its conduction edge passes over up to as many empty levels that are spread over fewer than ten atoms.", "run_times": ["r²SCAN and HSE06 on the channel in our DFT code, 2 runs (3 to 12 atoms): 24 to 45 s each on 16 vCPUs (AMD EPYC, Intel Xeon).", "melt, quench and vibrations of the glass with PET-MAD, 6 runs (110 atoms): 1,083 to 4,447 s each on 4 vCPUs (AMD EPYC, Intel Xeon).", "r²SCAN relaxation of the glass in our DFT code, 6 runs (110 atoms): 102 to 348 s each on 16 vCPUs (AMD EPYC, Intel Xeon).", "levels of the glass in our DFT code, once with HSE06 and twice with dielectric-dependent PBE0, 6 runs (110 atoms): 188 to 1,112 s each on 16 vCPUs (AMD EPYC, Intel Xeon).", "melt and quench of the film with PET-MAD, 16 runs (144 atoms): 2,240 to 4,421 s each on 4 vCPUs (AMD EPYC).", "relaxation of the sheet on the film with PET-MAD and D3, 16 runs (180 atoms): 433 to 781 s each on 4 vCPUs (AMD EPYC).", "r²SCAN+rVV10 relaxation of the stack in our DFT code, 16 runs (180 atoms): 71 to 317 s each on 16 vCPUs (AMD EPYC, Intel Xeon)."]}